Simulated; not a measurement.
{"formula": "Pu2C3", "space_group": "I-43d", "property": "Bader charges", "method": {"name": "r²SCAN, with Bader's analysis of the density", "program": "our DFT code", "known_error": "In our tests on over 100 crystals, our DFT code's and VASP's mean charges of an element differed by 0.01 e in the median, and by about 0.3 e at most, in perchlorates, where our DFT code's match a calculation with all the electrons."}, "notes": ["A Bader charge is not an oxidation state: in a salt it's usually smaller, and in an alloy it also counts how the atoms share the space.", "Our own script averages the atoms' charges, and gives any maximum of the density on a bond between two like atoms of a non-metal or metalloid to those atoms.", "Electrons between the atoms, as in an electride, count as an atom's unless the density has a maximum there.", "The values leave out spin–orbit coupling.", "The remaining notes are on the crystal's structure and ground state.", "A partly filled 5f shell has several states in r²SCAN, and a calculation can end in one that is up to 0.1 eV per atom above the lowest, with another gap and another ranking of the magnetic orders. In our tests, r²SCAN's volumes for metals with moments on plutonium ran from 6% too small to 10% too large.", "The ground state's moments on plutonium are the spins alone, without the orbital moments that spin–orbit coupling brings. The real moments on plutonium, and their order, may be quite different, and in many such metals they vanish.", "DFT can miss strong correlation in the 5f bands of plutonium, so the real states at the Fermi level may be quite different.", "r²SCAN can give a metal moments that are too large, or that the real one lacks, and can choose the wrong order."], "caution": "The crystal's structure or ground state is in some doubt; see the notes after the results.", "structure": {"cell": {"a": 8.29}, "sites": [["Pu", "16c", 0.0519, 0.0519, 0.0519], ["C", "24d", 0.2937, 0, 0.25]], "relaxed_in": "r²SCAN", "starting_structure": "a measured one from the Crystallography Open Database"}, "values": {"mean_charges_e": {"Pu": 1.53, "C": -1.02}, "mean_basin_volumes_Å3": {"Pu": 18.7, "C": 11.3}}, "ground_state": {"method": "r²SCAN", "program": "our DFT code", "energy_above_hull_meV_per_atom": 0, "magnetic_order": "antiferromagnetic"}, "notes_on_the_results": {"notes": ["The remaining notes are on the crystal's structure and ground state.", "Its volume ends 6% larger than in the measured structure from which it began, which is beyond the usual error."]}, "run_times": {"this_property": ["Our DFT code, r²SCAN single point with Bader charges (20 atoms, 7×7×7 k-mesh, spin-polarised): 81 s on 16 vCPUs (AMD EPYC)."]}}